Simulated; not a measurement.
{"material": "amorphous In₀.₇Ti₀.₃O₁.₂N₀.₃ on 4H-SiC", "family": "amorphous insulators on GaN and silicon carbide", "design": {"channel": "4H-SiC", "host": "In", "guest": "Ti", "share": 0.3, "nitrogen": 0.2}, "what": "one cell of amorphous In₀.₇Ti₀.₃O₁.₂N₀.₃", "formula": "In32Ti14N14O55", "method": "Quenched from the melt with the learned potential PET-MAD, which also gave the vibrations, and relaxed with its cell in r²SCAN (our DFT code). The gap with vibrations is from one snapshot, so its difference from the gap at rest is noisy. A gap is at Γ. It passes over one filled level for every 20 anions, and up to as many empty ones that are spread over fewer than ten atoms. The optical permittivity is from r²SCAN in VASP.", "check_against_measurements": {"summary": "Barriers for holes were compared with 18 photoemission values from three groups, mostly of simple oxides on GaN. A change of insulator within one group's values was 0.63 eV off, against 1.03 eV for predicting no change, but among the metal oxides alone it was hardly better than predicting no change. Barriers for electrons failed the same check (1.6 eV off, no better than no change), and oxynitrides, the interface's own dipole and the other properties are unchecked.", "properties": {"barrier for holes": {"bar": "missed, with an error in a change of 0.63 eV, where 0.5 was allowed and predicting no change gives 1.03", "least_change_taken_as_resolved": "0.65 eV"}}, "failed": {"barrier for electrons": "an error in a change of 1.63 eV, against a bar of 0.50 and 1.60 for predicting no change"}}, "known_limit": "Against 12 measured cases on GaN and SiC, ten of this method's conduction edges were within about 0.8 eV, as often high as low. MgO's was about 3 eV too low, and that of an oxide of Al and Ti 1.5 eV too high. So a change in the barrier for electrons between insulators was no better than predicting none.", "caveats": ["By our own rule, a cell is partly crystallised if its cations' strongest Bragg peak is over half a perfect crystal's. Glassy ones have 0.15 to 0.4 of it, and some lie between.", "The hybrid's gaps of these glasses can miss those of real films by about 2 eV either way. Silica's is 9.9 eV against a measured 8.9 (Afanas'ev and Stesmans, 2000), and MgO's barriers on GaN are 2.3 eV for holes and 0.1 for electrons, against a measured 1.2 and 2.8 (Supardan and colleagues, 2019)."], "quench_ps": 14.7, "partly_crystallised": false, "density_g_cm3": 5.819, "optical_permittivity_zz": 5.16, "gap_ev": {"r2scan": 1.765, "hse06": 2.546, "dielectric_dependent_pbe0": 2.83, "dielectric_dependent_pbe0_with_vibrations": 2.657}, "cations": {"In": {"anions_around": 5.219, "median_bond_angstrom": 2.166}, "Ti": {"anions_around": 5.286, "median_bond_angstrom": 1.918}}, "largest_force_left_ev_angstrom": 0.041, "structure_from_learned_potential": {"lattice_angstrom": [[11.642, 0.0, 0.0], [0.0, 11.642, 0.0], [0.0, 0.0, 11.642]], "sites_fractional": [["N", 0.3983, 0.5245, 0.8115], ["In", 0.5027, 0.658, 0.8805], ["N", 0.6623, 0.7084, 0.8074], ["O", 0.6169, 0.1034, 0.82], ["In", 0.7652, 0.0552, 0.57], ["O", 0.8152, 0.5252, 0.6693], ["Ti", 0.0879, 0.9944, 0.1703], ["Ti", 0.231, 0.5479, 0.3025], ["In", 0.4799, 0.6632, 0.4862], ["O", 0.3376, 0.7282, 0.5884], ["O", 0.4773, 0.8109, 0.3841], ["In", 0.4301, 0.3576, 0.8856], ["O", 0.8978, 0.4004, 0.3399], ["Ti", 0.6768, 0.7971, 0.6734], ["O", 0.9972, 0.6939, 0.0732], ["Ti", 0.9696, 0.2657, 0.3897], ["In", 0.6689, 0.4889, 0.0609], ["In", 0.9998, 0.1545, 0.6464], ["N", 0.5554, 0.2683, 0.3368], ["Ti", 0.2608, 0.8425, 0.298], ["N", 0.0016, 0.3109, 0.5475], ["N", 0.6213, 0.1804, 0.563], ["O", 0.8363, 0.5347, 0.1424], ["O", 0.4785, 0.5795, 0.3274], ["O", 0.9621, 0.9445, 0.8474], ["Ti", 0.2581, 0.7239, 0.7839], ["O", 0.9493, 0.9853, 0.5758], ["O", 0.1242, 0.8235, 0.2233], ["In", 0.3404, 0.0073, 0.0674], ["O", 0.8452, 0.1705, 0.4389], ["O", 0.9902, 0.3795, 0.0775], ["In", 0.9556, 0.5361, 0.9804], ["N", 0.3119, 0.408, 0.2433], ["O", 0.1719, 0.9164, 0.0295], ["O", 0.0879, 0.539, 0.2622], ["O", 0.7212, 0.4511, 0.4792], ["O", 0.8288, 0.165, 0.7059], ["In", 0.1416, 0.9925, 0.8703], ["Ti", 0.6298, 0.9347, 0.0698], ["N", 0.1322, 0.2396, 0.3451], ["O", 0.9402, 0.9516, 0.1151], ["In", 0.3488, 0.4758, 0.6446], ["In", 0.7154, 0.2869, 0.4176], ["O", 0.3123, 0.0573, 0.8804], ["In", 0.608, 0.933, 0.33], ["In", 0.4677, 0.9741, 0.8028], ["Ti", 0.658, 0.4934, 0.6087], ["O", 0.3665, 0.8514, 0.1742], ["O", 0.3921, 0.7974, 0.8352], ["O", 0.6231, 0.8229, 0.1815], ["O", 0.0213, 0.0047, 0.3227], ["In", 0.0294, 0.4372, 0.6767], ["O", 0.253, 0.9207, 0.4371], ["O", 0.7503, 0.9346, 0.7096], ["In", 0.2791, 0.1772, 0.7208], ["In", 0.9264, 0.8858, 0.4186], ["O", 0.2355, 0.6986, 0.3827], ["O", 0.4774, 0.032, 0.41], ["O", 0.4512, 0.2501, 0.7489], ["O", 0.4997, 0.9522, 0.9872], ["In", 0.8705, 0.6193, 0.5143], ["In", 0.1887, 0.3219, 0.5048], ["O", 0.745, 0.9367, 0.4385], ["In", 0.2291, 0.2546, 0.1803], ["In", 0.1695, 0.0729, 0.4098], ["N", 0.0446, 0.4324, 0.8563], ["N", 0.2221, 0.3576, 0.6958], ["O", 0.5324, 0.3566, 0.0318], ["O", 0.8709, 0.1633, 0.9663], ["Ti", 0.798, 0.6237, 0.7989], ["O", 0.3878, 0.0438, 0.6548], ["Ti", 0.4917, 0.1754, 0.463], ["O", 0.9127, 0.2182, 0.2262], ["In", 0.3768, 0.485, 0.0913], ["In", 0.558, 0.2235, 0.1563], ["N", 0.2679, 0.3833, 0.9791], ["Ti", 0.8737, 0.3698, 0.1857], ["O", 0.3852, 0.1679, 0.1288], ["O", 0.3656, 0.2648, 0.4882], ["O", 0.2926, 0.6359, 0.1717], ["In", 0.4798, 0.7091, 0.2015], ["O", 0.7784, 0.5193, 0.9172], ["In", 0.3977, 0.9059, 0.5404], ["In", 0.1812, 0.7343, 0.0673], ["O", 0.7519, 0.9189, 0.9729], ["In", 0.9455, 0.6452, 0.2415], ["N", 0.5211, 0.6002, 0.0571], ["In", 0.4399, 0.4085, 0.3751], ["O", 0.1132, 0.1396, 0.0845], ["O", 0.2585, 0.4957, 0.4662], ["N", 0.6554, 0.0629, 0.1685], ["O", 0.0391, 0.5601, 0.5433], ["In", 0.9813, 0.8441, 0.6935], ["O", 0.1979, 0.6014, 0.6907], ["O", 0.64, 0.6586, 0.573], ["In", 0.9126, 0.832, 0.9827], ["O", 0.0744, 0.7826, 0.5445], ["O", 0.2354, 0.0141, 0.2374], ["O", 0.8408, 0.7419, 0.649], ["N", 0.8623, 0.7251, 0.3708], ["Ti", 0.2122, 0.4837, 0.8636], ["O", 0.0951, 0.1555, 0.8081], ["N", 0.2066, 0.6423, 0.9159], ["In", 0.831, 0.0987, 0.1273], ["O", 0.9239, 0.6991, 0.8593], ["O", 0.1573, 0.8449, 0.7639], ["In", 0.0291, 0.2575, 0.9485], ["O", 0.1688, 0.1296, 0.5801], ["O", 0.6395, 0.3813, 0.721], ["O", 0.5381, 0.8683, 0.6507], ["Ti", 0.6056, 0.226, 0.7169], ["O", 0.4959, 0.4819, 0.5431], ["Ti", 0.1705, 0.6649, 0.5355], ["In", 0.7969, 0.0522, 0.8435], ["O", 0.7231, 0.3351, 0.1503]]}, "structure_after_r2scan": {"lattice_angstrom": [[11.425, -0.133, 0.094], [-0.133, 11.571, 0.177], [0.094, 0.177, 11.704]], "sites_fractional": [["N", 0.368, 0.5552, 0.8079], ["In", 0.4963, 0.6675, 0.8782], ["N", 0.6623, 0.7014, 0.8015], ["O", 0.6086, 0.1055, 0.8302], ["In", 0.757, 0.061, 0.5745], ["O", 0.8237, 0.5295, 0.6676], ["Ti", 0.0909, 0.9889, 0.1756], ["Ti", 0.2332, 0.5516, 0.2876], ["In", 0.4486, 0.6495, 0.4875], ["O", 0.3188, 0.724, 0.596], ["O", 0.4678, 0.812, 0.4063], ["In", 0.4069, 0.238, 0.9428], ["O", 0.8919, 0.4017, 0.3397], ["Ti", 0.6744, 0.8005, 0.6702], ["O", 0.9927, 0.6983, 0.0675], ["Ti", 0.9674, 0.2697, 0.3939], ["In", 0.6753, 0.4832, 0.0465], ["In", 0.9973, 0.1591, 0.6506], ["N", 0.5634, 0.2791, 0.3359], ["Ti", 0.2677, 0.8456, 0.3068], ["N", 0.998, 0.3174, 0.553], ["N", 0.6197, 0.1976, 0.5733], ["O", 0.8306, 0.5312, 0.1509], ["O", 0.4715, 0.5792, 0.3265], ["O", 0.9628, 0.9544, 0.8472], ["Ti", 0.247, 0.6993, 0.7869], ["O", 0.9432, 0.9951, 0.5848], ["O", 0.1318, 0.8248, 0.2223], ["In", 0.3484, 0.995, 0.0771], ["O", 0.8369, 0.1757, 0.4453], ["O", 0.0149, 0.381, 0.0809], ["In", 0.9946, 0.5448, 0.9619], ["N", 0.3081, 0.4101, 0.2207], ["O", 0.18, 0.9151, 0.028], ["O", 0.0869, 0.5472, 0.2484], ["O", 0.7297, 0.4795, 0.4736], ["O", 0.8106, 0.1795, 0.7153], ["In", 0.1528, 0.9877, 0.8661], ["Ti", 0.6331, 0.9263, 0.0813], ["N", 0.1277, 0.2536, 0.3483], ["O", 0.9427, 0.9474, 0.1184], ["In", 0.419, 0.4252, 0.6976], ["In", 0.7222, 0.3118, 0.4201], ["O", 0.3254, 0.0701, 0.8935], ["In", 0.6087, 0.9204, 0.3399], ["In", 0.468, 0.9673, 0.8096], ["Ti", 0.6548, 0.5117, 0.6021], ["O", 0.3836, 0.8521, 0.1923], ["O", 0.3744, 0.7992, 0.8489], ["O", 0.6288, 0.8112, 0.1939], ["O", 0.027, 0.0099, 0.3235], ["In", 0.0038, 0.4539, 0.6694], ["O", 0.2529, 0.9294, 0.4389], ["O", 0.7425, 0.9392, 0.7171], ["In", 0.2835, 0.178, 0.7058], ["In", 0.9269, 0.893, 0.4284], ["O", 0.2378, 0.6987, 0.3805], ["O", 0.4906, 0.0357, 0.4199], ["O", 0.4592, 0.2562, 0.7672], ["O", 0.505, 0.9347, 0.9932], ["In", 0.8643, 0.6294, 0.5009], ["In", 0.1881, 0.3375, 0.5128], ["O", 0.7394, 0.9306, 0.4572], ["In", 0.176, 0.2901, 0.1693], ["In", 0.1836, 0.0886, 0.4024], ["N", 0.0417, 0.4163, 0.842], ["N", 0.2426, 0.359, 0.6957], ["O", 0.5326, 0.3498, 0.0273], ["O", 0.8685, 0.1617, 0.9687], ["Ti", 0.8035, 0.6264, 0.7961], ["O", 0.3783, 0.0355, 0.6656], ["Ti", 0.4993, 0.1807, 0.4624], ["O", 0.9151, 0.2233, 0.2326], ["In", 0.3819, 0.472, 0.0607], ["In", 0.5778, 0.2215, 0.1625], ["N", 0.2641, 0.3562, 0.9665], ["Ti", 0.8824, 0.3769, 0.1807], ["O", 0.4156, 0.1575, 0.1045], ["O", 0.3621, 0.254, 0.4834], ["O", 0.3002, 0.6372, 0.1551], ["In", 0.4827, 0.6958, 0.1894], ["O", 0.802, 0.5234, 0.9176], ["In", 0.3913, 0.9023, 0.5505], ["In", 0.1821, 0.7321, 0.0603], ["O", 0.7506, 0.9112, 0.9769], ["In", 0.9391, 0.6524, 0.2357], ["N", 0.5283, 0.5953, 0.046], ["In", 0.4265, 0.4037, 0.3627], ["O", 0.1056, 0.141, 0.0852], ["O", 0.2674, 0.4904, 0.4423], ["N", 0.6632, 0.0541, 0.1767], ["O", 0.0333, 0.5622, 0.5158], ["In", 0.9823, 0.846, 0.6988], ["O", 0.1511, 0.6054, 0.6902], ["O", 0.624, 0.6661, 0.5701], ["In", 0.9148, 0.8358, 0.9805], ["O", 0.0643, 0.7919, 0.5398], ["O", 0.2441, 0.0194, 0.2353], ["O", 0.8356, 0.7497, 0.6373], ["N", 0.8591, 0.7404, 0.3602], ["Ti", 0.2188, 0.4509, 0.8409], ["O", 0.1037, 0.1512, 0.8027], ["N", 0.1742, 0.621, 0.9177], ["In", 0.8423, 0.0986, 0.1357], ["O", 0.9285, 0.7145, 0.8444], ["O", 0.1575, 0.8411, 0.7662], ["In", 0.0292, 0.2529, 0.9404], ["O", 0.1664, 0.1383, 0.5725], ["O", 0.6293, 0.3994, 0.7211], ["O", 0.5299, 0.8666, 0.6634], ["Ti", 0.6295, 0.2343, 0.7262], ["O", 0.4981, 0.4736, 0.5423], ["Ti", 0.1583, 0.6708, 0.5353], ["In", 0.7917, 0.0507, 0.8504], ["O", 0.7382, 0.3266, 0.129]]}, "run_times": ["r²SCAN and HSE06 on the channel's crystal in our DFT code (8 atoms): 8 s on 16 vCPUs (Intel Xeon).", "melt, quench and vibrations of the glass with PET-MAD, 6 runs (115 atoms): 1,925 to 2,757 s each on 4 vCPUs (AMD EPYC).", "r²SCAN relaxation of the glass in our DFT code, 6 runs (115 atoms): 213 to 1,446 s each on 16 vCPUs (AMD EPYC, Intel Xeon).", "levels of the glass in our DFT code, once with HSE06 and twice with dielectric-dependent PBE0, 6 runs (115 atoms): 606 to 698 s each on 16 vCPUs (Intel Xeon).", "melt and quench of the insulator on the channel with PET-MAD, 10 runs (289 atoms): 1,026 to 1,670 s each on 16 vCPUs (AMD EPYC).", "r²SCAN relaxation of the stack in our DFT code, 10 runs (385 atoms): 183 to 793 s each on 16 vCPUs (AMD EPYC, Intel Xeon)."]}